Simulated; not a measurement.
{"formula": "SrCu2O4", "space_group": "I4_1/a", "property": "point defect", "of": {"defect": "Cl on O's site"}, "method": {"name": "DD-RSH-CAM supercell at one k-point, with the atoms held where r²SCAN left them after a search in PBEsol, and corrected for its size", "program": "VASP 6.6.1, with our DFT code for the band gap and the permittivities, and pydefect 0.10.1 for the correction", "known_error": "Seventeen donors' levels were 0.19 eV from measured ones on average, but the six deeper than 0.1 eV were 0.4 off and the worst 1.7."}, "notes": ["Charges from +1 to −1 were calculated, in a supercell of 70 atoms whose images lie 9.5 Å apart. There, at one mean-value k-point, away from Γ, VASP relaxed nine defect structures with PBEsol, and then, with r²SCAN, the best at each charge that the defect held. A relaxation stops, often at its first step in the second functional, once it is predicted to gain under 4 meV more in the first or 8 meV in the second, and that gain is counted. One that runs out of steps may have up to 50 meV left. The size correction (after Kumagai and Oba) uses a static permittivity of 9.6 to 14.7 by axis.", "The remaining notes are on the crystal's structure and ground state.", "In our tests on oxides and fluorides of Cu or Ag that is beyond divalent, the gap in r²SCAN was typically 45 to 65% narrower than HSE06's, which may itself be too wide."], "caution": "Some of these results are doubtful; see the notes after them.", "structure": {"origin_choice": 2, "cell": {"a": 5.954, "c": 9.464}, "sites": [["Sr", "4a", 0, 0.25, 0.125], ["Cu", "8d", 0, 0, 0.5], ["O", "16f", 0.1426, 0.0103, 0.3283]], "relaxed_in": "r²SCAN", "starting_structure": "a calculated one, made by putting other elements into a structure from the Materials Project or the Crystallography Open Database and relaxing it with the learned potential PET-OMat"}, "values": {"host_band_gap_eV": 3.09, "stable_charges": null, "transition_levels": null}, "ground_state": {"method": "r²SCAN", "program": "our DFT code", "energy_above_hull_meV_per_atom": 0, "magnetic_order": "none"}, "notes_on_the_results": {"notes": ["VASP then ran DD-RSH-CAM on four of the defect's structures and on the perfect cell, with the atoms held. Those are the states that were stable in r²SCAN or might become so, and the hybrid hasn't tested any other charge. The valence-band top is the perfect cell's highest level, moved by r²SCAN's step from its k-point to the true top, and the gap of 3.1 eV is DD-RSH-CAM's by our DFT code. DD-RSH-CAM's share of exact exchange falls from 100% at short range to 13% at long range, which is the inverse of the crystal's electronic permittivity, and is half way between at 0.4 Å. In our tests DD-RSH-CAM gives Cu₂O its measured gap, but makes those of CuCl, CuBr and CuI 0.5 to 0.8 eV too wide.", "The defect seems to be neutral at every Fermi level, with no level found in the gap. No positive state was found to be stable in the gap. No negative state was found to be stable in the gap.", "Counting from the valence-band top, the study from r²SCAN's energies, in HSE06's gap of 2.3 eV, has (+1/0) at 1.65 eV. That puts (+1/0) 0.66 eV below HSE06's conduction-band bottom.", "At a charge of 0, with one unpaired electron, it has 2 Cu at 2.11 to 2.15 Å and 2 Sr at 2.73 to 2.82 Å, where O had 2 Cu at 1.83 Å and 2 Sr at 2.54 to 2.60 Å.", "At a charge of 0, DD-RSH-CAM leaves a force of 1.1 eV/Å, net of any in the perfect cell, on an atom, so that state might gain up to some tenths of an eV by relaxing.", "At a charge of 0 the host's own atoms have taken moments in the hybrid, which the runs without spin lack. That can make it far too stable, so these levels and energies can't be trusted. At a charge of −1 the extra electrons spread widely from each of the search's usual starting structures that settled in PBEsol, whose conduction band lies too low. So three distorted starting structures were relaxed again at a k-point where that band lies 0.07 eV higher. None gave a settled structure with those electrons localised in the gap. A DX centre isn't ruled out.", "In our runs such a defect very seldom keeps an odd electron at every Fermi level, so another stable charge and its level may well have been missed. Only the nearest neighbours are listed, so longer bonds may be left out."]}, "run_times": {"this_property": ["Our DFT code, r²SCAN DFPT permittivity and Born charges with their ground state (14 atoms, 128 k-points, further k-points of its own for the field's response): 12 s on 16 vCPUs (AMD EPYC).", "Our DFT code, RPA@r²SCAN dielectric matrix at one q-point with its ground state (14 atoms, 4 k-points, 700 empty bands, 150 eV screening cutoff): 9 s on 16 vCPUs (AMD EPYC).", "Our DFT code, DD-RSH-CAM single point (14 atoms, 5×5×5 k-mesh): 88 s on 16 vCPUs (Intel Xeon).", "Our DFT code, DD-RSH-CAM's screened stand-in single point with band energies (14 atoms, 5×5×5 k-mesh, bands at 1 k-point): 1.7 min on 16 vCPUs (Intel Xeon).", "Our DFT code, r²SCAN single point (14 atoms, 4×4×4 k-mesh): 5 s on 4 vCPUs (Intel Xeon 6975P-C).", "Our DFT code, HSE06 single point with band energies (14 atoms, 5×5×5 k-mesh, bands at 1 k-point): 53 s on 16 vCPUs (Intel Xeon).", "Our DFT code, r²SCAN single point with band energies (14 atoms, 5×5×5 k-mesh, bands at 4 k-points): 5 s on 4 vCPUs (AMD EPYC).", "Our DFT code, r²SCAN DFPT Γ-point phonons, permittivity and Born charges with their ground state (14 atoms, 128 k-points, further k-points of its own for the field's response): 48 s on 16 vCPUs (Intel Xeon).", "pydefect, finite-size charge corrections, 18 runs: 1 to 3 s each on 4 vCPUs (AMD EPYC), summing to 38 s.", "Its runs, timed or not, include those on the perfect crystal, and the semilocal search for the defect's structures."]}}